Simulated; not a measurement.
{"formula": "La3Ni7B2", "space_group": "R-3m", "property": "orbital make-up of the electronic states", "method": {"name": "r²SCAN, with Löwdin's projections of the states", "program": "our DFT code", "known_error": "In our tests on 61 crystals, our DFT code and VASP agreed within 0.05 eV on a centre and 1 point on a share nine times in ten, but another choice of orbitals often changes a share by 10 to 60% of itself, and typically moves a centre by 0.1 eV, or by 0.3 for an early metal's d and 0.7 for a metal's p."}, "notes": ["Our DFT code projects the states on free atoms' orbitals, made orthogonal by Löwdin's method, and our own script averages over energy, so counts and shares are approximate.", "A shell's centre is the mean energy of the middle 80% of its filled states, over all its element's atoms, and its marks are the means around their 10% and 90% points. Its count includes its share of the bonds, so a formally empty shell has one too.", "Energies are from the Fermi level, and states are counted down to −12 eV, or −17 for La 5d and B 2p. A shell may have gaps between its marks, so its centre is a mean and needn't be a level. Weight in a distant band can pull a mark far out, and the centre too.", "Densities of states are of both spins, and are converged to about 5%, except beside narrow peaks and in dips. Those at the Fermi level are averaged over about 0.1 eV, so beside a steep edge they take in its tail.", "The rest of the states lies in shells that aren't named, such as most elements' outer s, or in no orbital, as between the atoms. Most metals' empty p shells aren't projected on, so their neighbours' counts and shares take in part of that weight.", "The d shell of La is wide enough to take in part of the neighbours' states, so its weight in the filled states and at the Fermi level can be too high.", "The f shell of La is empty in the free atom, so its count is mixed in from other states, and its weight in the filled states and at the Fermi level depends much on the projection."], "values": {"filled_shells": {"La 5d": {"electrons_per_atom": 2.5, "centre_eV": -2.78, "lower_mark_eV": -6.3, "upper_mark_eV": -0.6}, "La 4f": {"electrons_per_atom": 0.3, "centre_eV": -2.02, "lower_mark_eV": -4.0, "upper_mark_eV": -0.4}, "Ni 3d": {"electrons_per_atom": 8.8, "centre_eV": -2.27, "lower_mark_eV": -3.8, "upper_mark_eV": -1.2}, "B 2p": {"electrons_per_atom": 2.7, "centre_eV": -4.2, "lower_mark_eV": -6.4, "upper_mark_eV": -1.2}}, "states_at_the_fermi_level_per_eV_per_atom": 0.69, "mean_states_per_eV_per_atom_in_ranges_from_the_fermi_level": {"−1.5 to 0 eV": 0.81, "−0.3 to 0 eV": 0.56, "0 to 0.3 eV": 0.77, "0 to 1.5 eV": 0.66}, "shares_at_the_fermi_level_percent": {"Ni 3d": 51, "La 5d": 26, "B 2p": 8, "La 4f": 4, "the rest": 12}, "states_at_the_fermi_level_per_eV_per_atom_of_its_element": {"La 5d": 0.71, "La 4f": 0.097, "Ni 3d": 0.6, "B 2p": 0.32}}, "structure": {"cell": {"a": 5.211, "c": 21.648}, "sites": [["La", "3a", 0, 0, 0], ["La", "6c", 0, 0, 0.1459], ["Ni", "3b", 0, 0, 0.5], ["Ni", "18h", 0.1631, 0.8369, 0.3978], ["B", "6c", 0, 0, 0.33]], "relaxed_in": "r²SCAN", "starting_structure": "a calculated one, made by putting other elements into a structure from the Materials Project or the Crystallography Open Database and relaxing it with the learned potential PET-OMat"}, "ground_state": {"method": "r²SCAN", "program": "our DFT code", "energy_above_hull_meV_per_atom": 43, "magnetic_order": "none"}, "repeats": [{"of": "the analysis of the shells", "report": ["Our own script projected VASP's r²SCAN states of our DFT code's structure on free atoms' orbitals, made orthogonal by Löwdin's method, so counts and shares are approximate.", "Filled states per atom, of the shells that this analysis covers, with their centre, and in brackets their mean energies around the 10% and the 90% mark: La 5d, 2.5 electrons at −2.80 eV (−6.35 to −0.56); La 4f, 0.3 electrons at −2.06 eV (−4.09 to −0.43); Ni 3d, 8.8 electrons at −2.27 eV (−3.79 to −1.20); B 2p, 2.7 electrons at −4.23 eV (−6.44 to −1.21).", "Energies are from the Fermi level, and states are counted down to −12 eV, or −17 for La 5d and B 2p. A shell may have gaps between its marks, and a little weight in a distant band can pull either one far out. The d shell of La is wide enough to take in part of its neighbours' states, so its count can be too high. The f shell of La is empty in the free atom, so what is counted in it is mixed in from other states, and depends much on the projection."]}, {"of": "the analysis of the Fermi level", "report": ["Our own script projected VASP's r²SCAN states of our DFT code's structure on free atoms' orbitals, made orthogonal by Löwdin's method, so counts and shares are approximate.", "States at the Fermi level, per eV and per atom of each element: La 5d 0.694, La 4f 0.101, Ni 3d 0.591 and B 2p 0.314. So the states there are 26% La 5d, 4% La 4f, 51% Ni 3d, 8% B 2p and 12% in other orbitals. The d shell of La is wide enough to take in part of its neighbours' states, so its share can be too high. The f shell of La is empty in the free atom, so its share depends much on the projection.", "All the states, of both spins, per eV and atom: 0.678 at the Fermi level. Below it they average 0.556 over 0.3 eV and 0.808 over 1.5 eV, and above it 0.776 and 0.666.", "Within 1.5 eV of the Fermi level, and averaged over about 0.1 eV, that density is highest (2.86) at the lower end of that range. It is lowest (0.37) at −0.45 eV."]}], "notes_on_the_results": {"notes": ["Within 1.5 eV of the Fermi level the density of states, per eV and atom and averaged over about 0.1 eV, is highest (2.87) at the lower end of that range. Within 1.5 eV of the Fermi level it is lowest (0.37) at −0.45 eV."]}, "run_times": {"this_property": ["Our DFT code, r²SCAN single point with density of states (12 atoms, 8×8×8 k-mesh, 15×15×15 k-mesh for the density of states): 43 s on 16 vCPUs (AMD EPYC)."]}}